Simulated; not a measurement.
{"subject": "A step of wet etching: the Si–H bond of SiH(CH₃)₂–H, attacked in water by HF, with 3 further water molecules", "context": "The cluster is a free molecule that stands for one site of hydrogen-rich SiC or SiCO, with no lattice to hold it. The etchant is met in dilute HF. Clusters and etchants are crossed systematically, so this needn't be a workable etch, and one step's rate isn't a film's etch rate.", "cluster_smiles": "C[SiH:1](C)[H:2]", "etchant_smiles": "[FH:3]", "numbered_atoms": "1 is the centre, 2 leaves it, and 3 or an atom like it attacks. Protons on N, O, S and halogens are free to move, so the names are of the starting forms.", "total_charge": 0, "method": {"search": "A learned potential (OrbMol-v2), with a correction for the solvent that we fitted to DFT, searched at random for the complexes, intermediates and saddles, with protons passing directly or by way of the other molecules. It kept only paths on which the named etchant breaks the named bond, though a water may bind the centre too, and which leave the cluster's other bonds whole. So an attack by another of the molecules, on another bond or on a capping group may be faster. Most of that search ran on a quicker network that we taught to copy the potential, which then refined the lowest. All structures are closed shells, so no path by way of radicals, or of the solid's own electrons and holes, was searched.", "structures_and_vibrations": "B3LYP-D4 in PySCF, in a C-PCM continuum of water with SMD's radii (but at least 2 Å for metals), then converged the lowest candidates, followed each saddle downhill to both its ends by relaxations in short steps, and gave the vibrations, by differences of its forces. Its basis is def2-SVP on H to F, and def2-TZVP on heavier atoms without the main groups' f functions, with diffuse functions on N, chalcogens and halogens. Every structure, vibration and energy here is from DFT or beyond. ", "energies": "Final energies are single points by PySCF, in the def2-TZVPD basis with density fitting, in SMD's continuum of water at 25 °C, with SMD18's radii for Br and I and at least 2 Å for each metal. Elements past Kr have def2's scalar-relativistic core potentials, and there is no other relativity, no spin–orbit coupling and no counterpoise correction. The second continuum is C-PCM, with 1.2 times the van der Waals radii (1.32 Å for H, and at least 2.4 Å for metals) and no surface tensions. The values in a vacuum are on the same structures. There most ions with two or more negative charges don't bind their last electrons, which only the basis holds in. CCSD(T) is a composite estimate of its basis limit in a vacuum, with ωB97M-V's solvation energy added: Hartree–Fock in quadruple zeta, MP2's correlation extrapolated from triple and quadruple zeta (both by PySCF), and Psi4's DLPNO-CCSD(T) less its local MP2 in triple zeta, with its normal cut-offs, but for a tight one on pairs and looser ones on triples. The bases are jun-cc-pV(n+d)Z for H, B to F and Al to Cl, cc-pwCVnZ for the d block, and aug-cc-pwCVnZ less its highest diffuse shell for the heavier p block, with core potentials from Cu on. The d block's outer cores and the heavier p block's d shells are correlated, and other cores are frozen. On 14 small reactions of ours, the local approximation was 0.014 eV (0.6% of their mean size) from canonical CCSD(T) on average, and at most 0.04 eV (3%), and bound every complex a little too weakly.", "charges_and_bond_orders": "Charges, Wiberg's bond orders (both in intrinsic atomic orbitals) and frontier levels are ωB97M-V's in SMD. Atoms are numbered by their lines in that point's own structure, and angles are in degrees.", "free_energies": "A free energy adds to each method's energy the zero-point and thermal terms of a rigid rotor and harmonic oscillator, with Grimme's free-rotor entropy for soft modes, at 1 mol/L. Each state is the lowest arrangement that was found for it, with no symmetry number or entropy of conformers, so values are for one bond. Changes of conformer and of hydrogen bonds, the moves of protons away from an intermediate's centre or within the reactants' and products' complexes, and a metal's uptake of water are all taken to be fast.", "barriers_and_rates": "The barrier is the largest rise in free energy along the path, from the separate reactants, their complex, or any intermediate that is reached before that rise's top. B3LYP-D4, with estimated thermal terms, judges which minima off the path are so reached. But where such a minimum seemed deep enough to raise the barrier, and its way in lay within about 30 kJ/mol of that top, ωB97M-V at 25 °C settles it for all methods. Every method's barrier is along the path that is lowest by ωB97M-V, which needn't be its own lowest. Rates are Eyring's, with no tunnelling or recrossing. The continuum is that of pure water at 25 °C at every temperature, which is a rough stand-in for a hot or concentrated bath, and its own entropy is counted in the energy. Bringing molecules together costs a gas's entropy here, so a barrier from the separate reactants probably grows too fast with temperature, by roughly 15 kJ/mol in 100 K, and these rates give no reliable activation energy."}, "known_errors": "These calculations missed their check against measurements, in every method. On 31 measured rates of molecules in water, ωB97M-V's barriers are 13 kJ/mol (17%) off on average, which is over a hundredfold in rate. It orders 49 of 53 clearly different pairs of molecules' rates rightly, but its differences are about as far off as the measured ones are large. Against 19 etch rates of Si, Ge and their compounds, each taken as one site's barrier, it's 27 kJ/mol (30%) off, and orders only 16 of 21 clear pairs rightly, so it doesn't predict selectivities. Its 22 activation energies are 30 kJ/mol (51%) too low on average. No molecule tested an oxidation, fluoride's attack on Si, or any bond of Si or Ge but Si–O, and nothing tested HfO₂, ZrO₂, a low-k film or any III–V compound but AlN. For Si–Si and Si–H bonds, ωB97M-V's barriers are 4 kJ/mol (5%) off on average against five etch rates of silicon, in baths with no oxidant. In our own tests, three new searches in place of the one, with an earlier and less thorough way of following them up, moved 102 barriers by 4 kJ/mol (6%) on average, 13 of them by over 10, and by at most 26. Converging and vibrating the structures again in a triple-zeta basis on every atom moved 21 smaller cases' barriers by 1.2 kJ/mol (1.4%) on average, and by at most 4. The forces leave out the grid's response. Adding it, on a finer grid, moved 34 structures' free energies by 0.3 kJ/mol on average (0.4% of a typical barrier), and by at most 3.", "separate_reactants": {"about": "The zero of every level is the cluster alone at 1 mol/L, and the etchant together with its waters at 1 mol/L, each in the continuum.", "cluster": {"centre": "Si2", "centre's_charge": 1.04, "centre's_neighbours": [{"atoms": "Si2–H7", "group": "H, which leaves", "length_ang": 1.493, "bond_order": 0.93, "charge": -0.18}, {"atoms": "Si2–C1", "group": "CH₃", "length_ang": 1.872, "bond_order": 0.89, "charge": -0.89, "angle_from_the_leaving_atom": 110}, {"atoms": "Si2–C3", "group": "CH₃", "length_ang": 1.872, "bond_order": 0.89, "charge": -0.89, "angle_from_the_leaving_atom": 110}, {"atoms": "Si2–H8", "group": "H", "length_ang": 1.493, "bond_order": 0.93, "charge": -0.18, "angle_from_the_leaving_atom": 107}], "highest_filled_eV": -10.871, "lowest_empty_eV": 1.347}, "etchant_with_its_waters": {"molecules": "HF + 3 H₂O", "highest_filled_eV": -11.694}}, "mechanism": "direct: no adduct of the new group was found to lie on the path", "lowest_path_found": [{"point": "the reactants' complex", "molecules": "SiC₂H₈ + HF + 3 H₂O", "free_energy_at_25_C_kJ_per_mol": {"ωB97M-V": 31.4, "PBE0-D3(BJ)": 29.0, "r²SCAN-D4": 30.4, "LC-ωPBE-D3(BJ)": 30.9, "CCSD(T)": 33.2, "ωB97M-V in C-PCM": 39.1}, "energy_without_thermal_terms_by_ωB97M-V_kJ_per_mol": -15.1, "centre": "Si2", "centre's_charge": 1.03, "centre's_neighbours": [{"atoms": "Si2–H4", "group": "H, which leaves", "length_ang": 1.494, "bond_order": 0.91, "charge": -0.19}, {"atoms": "Si2–C1", "group": "CH₃", "length_ang": 1.87, "bond_order": 0.89, "charge": -0.89, "angle_from_the_leaving_atom": 110}, {"atoms": "Si2–C3", "group": "CH₃", "length_ang": 1.871, "bond_order": 0.89, "charge": -0.89, "angle_from_the_leaving_atom": 109}, {"atoms": "Si2–H12", "group": "H", "length_ang": 1.492, "bond_order": 0.93, "charge": -0.17, "angle_from_the_leaving_atom": 106}]}, {"point": "saddle 1", "what": "Between the two ends of its descents, Si2–F5 forms, Si2–H4 breaks, H16 moves from F5 to O6, H17 moves from O6 to O8, H19 moves from O7 to H4 and H22 moves from O8 to O7.", "unstable_mode_per_cm": "454i", "that_mode_mostly_changes": ["O8–H22", "O7–H22"], "free_energy_at_25_C_kJ_per_mol": {"ωB97M-V": 107.1, "PBE0-D3(BJ)": 104.7, "r²SCAN-D4": 95.6, "LC-ωPBE-D3(BJ)": 108.2, "CCSD(T)": 120.7, "ωB97M-V in C-PCM": 116.2}, "energy_without_thermal_terms_by_ωB97M-V_kJ_per_mol": 61.3, "centre": "Si2", "centre's_charge": 1.15, "centre's_neighbours": [{"atoms": "Si2–H4", "group": "H, which leaves", "length_ang": 1.633, "bond_order": 0.61, "charge": -0.33}, {"atoms": "Si2–C1", "group": "CH₃", "length_ang": 1.883, "bond_order": 0.85, "charge": -0.88, "angle_from_the_leaving_atom": 93}, {"atoms": "Si2–C3", "group": "CH₃", "length_ang": 1.891, "bond_order": 0.84, "charge": -0.88, "angle_from_the_leaving_atom": 91}, {"atoms": "Si2–F5", "group": "F", "length_ang": 1.888, "bond_order": 0.32, "charge": -0.68, "hydrogen_bonds_accepted": 1, "angle_from_the_leaving_atom": 171}, {"atoms": "Si2–H12", "group": "H", "length_ang": 1.496, "bond_order": 0.88, "charge": -0.22, "angle_from_the_leaving_atom": 88}], "other_changing_bonds": [{"atoms": "H4–H19", "length_ang": 1.369, "bond_order": 0.12}, {"atoms": "O6–H17", "length_ang": 1.636, "bond_order": 0.15}, {"atoms": "O7–H19", "length_ang": 1.028, "bond_order": 0.67}, {"atoms": "O7–H22", "length_ang": 1.165, "bond_order": 0.46}, {"atoms": "O8–H22", "length_ang": 1.263, "bond_order": 0.37}]}, {"point": "the products' complex", "molecules": "SiC₂H₇F + H₂ + 3 H₂O", "free_energy_at_25_C_kJ_per_mol": {"ωB97M-V": -65.4, "PBE0-D3(BJ)": -52.3, "r²SCAN-D4": -61.7, "LC-ωPBE-D3(BJ)": -59.3, "CCSD(T)": -67.2, "ωB97M-V in C-PCM": -59.1}, "energy_without_thermal_terms_by_ωB97M-V_kJ_per_mol": -83.8, "centre": "Si2", "centre's_charge": 1.47, "centre's_neighbours": [{"atoms": "Si2–H4", "group": "H₂, which leaves", "length_ang": 4.032, "bond_order": 0, "charge": 0.01}, {"atoms": "Si2–C1", "group": "CH₃", "length_ang": 1.851, "bond_order": 0.86, "charge": -0.92}, {"atoms": "Si2–C3", "group": "CH₃", "length_ang": 1.851, "bond_order": 0.86, "charge": -0.91}, {"atoms": "Si2–F5", "group": "F", "length_ang": 1.657, "bond_order": 0.59, "charge": -0.58, "hydrogen_bonds_accepted": 1}, {"atoms": "Si2–H12", "group": "H", "length_ang": 1.484, "bond_order": 0.89, "charge": -0.19}]}], "barrier": {"at_25_C_kJ_per_mol": {"ωB97M-V": 107.1, "PBE0-D3(BJ)": 104.7, "r²SCAN-D4": 95.6, "LC-ωPBE-D3(BJ)": 108.2, "CCSD(T)": 120.7, "ωB97M-V in C-PCM": 116.2}, "range_over_the_methods_kJ_per_mol": 25.1, "that_range_as_percent_of_ωB97M-V's_barrier": 23, "by_ωB97M-V_it_runs": "from the separate reactants to saddle 1", "its_parts_by_ωB97M-V_kJ_per_mol": {"energy_in_a_vacuum": 109.1, "the_continuum": -47.8, "zero_point_energy": -1.2, "thermal_enthalpy": -1.0, "minus_T_times_entropy": 48.0}, "the_same_rise_by_the_structures'_B3LYP-D4_kJ_per_mol": 122.3}, "rates": [{"celsius": 25, "barrier_by_ωB97M-V_kJ_per_mol": 107.1, "log10_of_the_rate_per_second_with_1_mol_per_L_of_etchant": {"ωB97M-V": -6.0, "PBE0-D3(BJ)": -5.6, "r²SCAN-D4": -3.9, "LC-ωPBE-D3(BJ)": -6.2, "CCSD(T)": -8.4, "ωB97M-V in C-PCM": -7.6}, "log10_of_the_dilute_rate_constant_from_the_separate_reactants_by_ωB97M-V_L_per_mol_s": -6.0}, {"celsius": 80, "barrier_by_ωB97M-V_kJ_per_mol": 116.6, "log10_of_the_rate_per_second_with_1_mol_per_L_of_etchant": {"ωB97M-V": -4.4, "PBE0-D3(BJ)": -4.0, "r²SCAN-D4": -2.7, "LC-ωPBE-D3(BJ)": -4.5, "CCSD(T)": -6.4, "ωB97M-V in C-PCM": -5.7}}], "net_reaction": {"about": "That bond's reaction with the neutral reagent, between separate molecules in the continuum with no explicit water, each at 1 mol/L but for water, which is pure. Against eight measured equilibria, ωB97M-V's net reactions are 28 kJ/mol (109%) too favourable for the four in which HF replaces a borate's OH, and 6 (47%) off on average for the rest. Against the NBS tables (Wagman et al., J. Phys. Chem. Ref. Data 11, Suppl. 2, 1982), ωB97M-V in SMD hydrates a lone HF 14 kJ/mol (43%) too weakly, and a water 4 kJ/mol (16%) too strongly, which by itself makes the side with HF too high.", "smiles": "C[SiH2]C + F >> C[SiH](C)F + [H][H]", "free_energy_at_25_C_kJ_per_mol": {"ωB97M-V": -113.7, "PBE0-D3(BJ)": -104.0, "r²SCAN-D4": -119.5, "LC-ωPBE-D3(BJ)": -108.5, "CCSD(T)": -111.3, "ωB97M-V in C-PCM": -117.6}, "energy_without_thermal_terms_by_ωB97M-V_kJ_per_mol": -109.2}, "other_saddles_or_held_points": {"about": "These are the structures' own B3LYP-D4 energies, with no thermal terms, above the reactants' complex. None is on the paths above.", "list": [{"between": ["the products' complex", "an adduct"], "is_a_saddle": true, "energy_kJ_per_mol": 96.9, "changing_bonds_ang": ["Si–H 1.64", "O–H 1.19", "O–H 1.23", "O–H 1.03"]}, {"between": ["the reactants' complex", "an adduct"], "is_a_saddle": true, "energy_kJ_per_mol": 97.2, "changing_bonds_ang": ["Si–F 1.82", "F–H 2.48", "O–H 1.51", "O–H 1.04"]}]}, "starts_in_the_search": 10011, "series": ["Si–H, with H or CH₃ on the centre, in which what changes is the number of CH₃ groups on the centre", "SiH(CH₃)₂–H with each etchant"], "structures_ang": {"the separate cluster": ["C -1.147 -0.919 -0.594", "Si -0.358 0.607 0.149", "C 1.472 0.369 0.459", "H -1.038 -1.781 0.085", "H -2.223 -0.763 -0.779", "H -0.668 -1.176 -1.553", "H -0.563 1.769 -0.764", "H -1.041 0.948 1.431", "H 1.641 -0.469 1.155", "H 1.925 1.274 0.895", "H 1.999 0.141 -0.483"], "the reactants' complex": ["C -0.050 0.027 -1.696", "Si 1.734 -0.142 -1.159", "C 2.113 -1.854 -0.506", "H 2.038 0.869 -0.102", "F -3.078 -0.370 0.876", "O -2.161 2.220 0.326", "O 0.026 1.557 1.877", "O -1.005 -0.908 1.997", "H -0.263 -0.647 -2.542", "H -0.279 1.058 -2.009", "H -0.726 -0.239 -0.868", "H 2.638 0.173 -2.303", "H 1.927 -2.614 -1.283", "H 1.473 -2.089 0.361", "H 3.165 -1.936 -0.188", "H -2.592 1.345 0.410", "H -1.911 2.281 -0.609", "H -2.206 -0.641 1.339", "H -0.692 1.897 1.288", "H -0.517 -0.034 1.989", "H 0.826 1.566 1.328", "H -0.462 -1.519 1.474"], "saddle 1": ["C 2.999 -0.299 0.026", "Si 1.120 -0.177 0.049", "C 0.235 0.370 -1.529", "H 1.142 1.356 0.610", "F 0.876 -1.992 -0.411", "O -1.733 -2.152 0.066", "O -1.038 1.919 1.430", "O -2.652 0.191 0.881", "H 3.393 -0.270 1.056", "H 3.360 -1.223 -0.451", "H 3.428 0.564 -0.510", "H 0.377 -0.564 1.289", "H 0.224 -0.408 -2.308", "H -0.812 0.637 -1.306", "H 0.718 1.273 -1.937", "H -0.765 -2.165 -0.150", "H -2.264 -0.683 0.552", "H -2.182 -2.426 -0.749", "H -0.094 1.704 1.084", "H -1.306 2.750 0.999", "H -3.232 0.512 0.171", "H -1.795 1.083 1.138"], "the products' complex": ["C -1.305 2.060 -1.593", "Si -1.165 0.264 -1.169", "C 0.555 -0.408 -1.294", "H -1.603 -3.615 -0.160", "F -1.639 0.100 0.409", "O -0.223 -1.472 2.302", "O 1.454 2.351 1.394", "O 2.223 -0.226 2.074", "H -0.611 2.660 -0.983", "H -1.046 2.211 -2.655", "H -2.329 2.433 -1.433", "H -2.139 -0.561 -1.925", "H 0.606 -1.448 -0.936", "H 0.884 -0.388 -2.347", "H 1.254 0.204 -0.703", "H 2.709 -0.642 1.346", "H -0.238 -2.377 1.953", "H -0.788 -0.966 1.689", "H -0.953 -3.219 -0.146", "H 1.734 1.425 1.592", "H 1.376 -0.733 2.136", "H 1.245 2.345 0.448"]}, "run_times": ["search by a learned potential (OrbMol-v2) plus a model of solvation, 4 runs (11 to 22 atoms): 14 to 1,293 s each on 16 vCPUs (AMD EPYC).", "convergence of saddles, with the descents to their ends, by B3LYP-D4 in C-PCM water, in PySCF, 3 runs (22 atoms): 490 to 641 s each on 4 vCPUs (AMD EPYC, Intel Xeon).", "relaxation of the lowest candidates by B3LYP-D4 in C-PCM water, in PySCF, 7 runs (2 to 22 atoms): 12 to 492 s each on 4 vCPUs (AMD EPYC, Intel Xeon).", "vibrations by B3LYP-D4 in C-PCM water, in PySCF, 3 runs (22 atoms): 271 to 301 s each on 16 vCPUs (AMD EPYC).", "def2-TZVPD single points in PySCF, in four functionals in SMD water, and in ωB97M-V also in C-PCM and a vacuum, 10 runs (2 to 22 atoms): 5 to 362 s each on 4 vCPUs (AMD EPYC, Intel Xeon).", "vibrations by B3LYP-D4 in C-PCM water, in PySCF, 5 runs (2 to 11 atoms): 4 to 113 s each on 4 vCPUs (AMD EPYC).", "search by a learned potential (OrbMol-v2) plus a model of solvation, 2 runs (2 atoms): 11 to 13 s each on 4 vCPUs (AMD EPYC)."]}